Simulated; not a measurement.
{"formula": "CeCm4O10", "space_group": "I4/mmm", "property": "electric field gradients and quadrupole couplings", "method": {"name": "r²SCAN", "program": "dft", "known_error": "In our tests on 74 crystals, none a known magnet or with a U, 83 quadrupole couplings lay typically 10% from the measured ones, but small ones can be far off, and in four salts with nearly degenerate d orbitals Fe's Mössbauer splittings were mostly 1.6 to 3 times too large."}, "notes": ["The gradients are for atoms at rest. Vzz is the tensor's principal value of largest size. A coupling is the size of eQVzz/h, for the isotope's tabulated quadrupole moment Q (Stone, IAEA, INDC(NDS)-0833, 2021). A site's number counts its element's sites in the structure's order.", "Spin–orbit coupling is left out, which can move the gradients at and beside Ce and Cm. In our tests it moved some heavy elements' by next to nothing, and Bi's in Bi₂Se₃ by over half.", "The gradients are those of the magnetic state, whose order, uneven filling of the orbitals or slight distortion can give a site a gradient or an asymmetry that the structure's symmetry forbids. Where it makes a site's atoms differ, the largest is given. An NQR line leaves out the hyperfine field of that order, which would split it.", "The remaining notes are on the crystal's structure and ground state.", "Nearly all the compounds of Cm from which the hull is built are copies of like elements' compounds, so a missing competing phase is likelier than usual.", "r²SCAN leaves the 4f electron of trivalent Ce at the Fermi level, which can make an insulator a metal. A partly filled 4f shell has several states in r²SCAN, and a calculation can end in one that is up to 0.1 eV per atom above the lowest.", "A partly filled 5f shell has several states in r²SCAN, and a calculation can end in one that is up to 0.1 eV per atom above the lowest, with another gap and another ranking of the magnetic orders.", "The ground state's moments on curium are the spins alone, without the orbital moments that spin–orbit coupling brings. The real moments on curium, and their order, may be quite different, or they may vanish.", "r²SCAN can choose the wrong magnetic order in a metal."], "caution": "Some of these results are doubtful; see the notes after them.", "values": {"sites": {"Ce": {"Vzz_1e21_V_per_m2": null}, "Cm1": {"Vzz_1e21_V_per_m2": null}, "Cm2": {"Vzz_1e21_V_per_m2": null}, "O1": {"Vzz_1e21_V_per_m2": 0.61, "asymmetry": 0.0, "Vzz_axis": "along c", "isotope": "17O", "quadrupole_coupling_size_MHz": 0.376, "highest_NQR_line_MHz": 0.113}, "O2": {"Vzz_1e21_V_per_m2": -1.4, "asymmetry": 0.65, "Vzz_axis": "at right angles to c", "isotope": "17O", "quadrupole_coupling_size_MHz": 0.865, "highest_NQR_line_MHz": 0.242}, "O3": {"Vzz_1e21_V_per_m2": 0.4, "asymmetry": 0.64, "Vzz_axis": "along c", "isotope": "17O", "quadrupole_coupling_size_MHz": 0.245, "highest_NQR_line_MHz": 0.069}}}, "structure": {"cell": {"a": 3.835, "c": 27.079}, "sites": [["Ce", "2a", 0, 0, 0], ["Cm", "4e", 0, 0, 0.2], ["Cm", "4e", 0, 0, 0.4004], ["O", "4d", 0, 0.5, 0.25], ["O", "8g", 0, 0.5, 0.0502], ["O", "8g", 0, 0.5, 0.1503]], "relaxed_in": "r²SCAN", "starting_structure": "a guess, made by putting other elements into another crystal's structure, with its cell estimated from like compounds, by learned potentials and a fit to DFT's volumes"}, "ground_state": {"method": "r²SCAN", "program": "dft", "energy_above_hull_meV_per_atom": 4, "magnetic_order": "ferromagnetic", "kind_of_order_is_decided_in_this_method": false}, "notes_on_the_results": {"notes": ["In 10²¹ V/m², Vzz comes out as −1.75 (asymmetry 0.00) at Ce, +1.74 (asymmetry 0.00) at Cm1 and +0.87 (asymmetry 0.00) at Cm2. That isn't given as a value, since the f shell may be partly filled, and this calculation can't be relied on for which of its orbitals are filled.", "At O1, a coarser mesh of k-points changes the gradient by 24%.", "At O3, a coarser mesh of k-points changes the gradient by 24%.", "By Löwdin's projections, O1's p orbital along the axis of Vzz holds 1.59 electrons, and the two across it 1.61 each on average; O2's p orbital along the axis of Vzz holds 1.62 electrons, and the two across it 1.60 each on average; O3's p orbital along the axis of Vzz holds 1.59 electrons, and the two across it 1.60 each on average. These counts move charge from anions to cations, so they compare only between sites with like neighbours, and to about 0.03 electron. In our tests an imbalance of under 0.2 electron followed the gradient poorly.", "The remaining notes are on the crystal's structure and ground state.", "The magnetic order is undecided, since the lowest states are too close to rank with confidence.", "r²SCAN puts the filled 5f levels of curium too high and the empty ones too low, which can close a gap, and then makes its magnetic order unreliable. Such salts are usually insulators, so the real crystal may well have a gap."]}, "run_times": {"this_property": ["r²SCAN single point with electric field gradients, 2 runs (15 atoms, spin-polarised): 75 s (484 k-points) and 2.3 min (1,152 k-points) on 16 vCPUs (Intel Xeon).", "r²SCAN single point (15 atoms, 484 k-points, spin-polarised): 68 s on 16 vCPUs (Intel Xeon).", "Together these used 74 vCPU-minutes."]}}